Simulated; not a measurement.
{"formula": "EuNiGe2", "space_group": "Cmcm", "property": "Mössbauer parameters", "of": {"nucleus": "151Eu"}, "method": {"name": "r²SCAN", "program": "dft", "known_error": "In our tests its isomer shifts missed 26 measured ones by 1.3 mm/s on average, of a range of 14."}, "notes": ["The parameters are for atoms at rest. Velocities are for the γ ray of 21.54 keV. The coupling is eQVzz, for the ground level's tabulated quadrupole moment Q of +903 mb (Stone, IAEA, INDC(NDS)-0833, 2021).", "The isomer shift is against EuF₃, from the density at the nucleus by a straight line that is fitted to the measured shifts of 26 sites. It spreads the shifts of Eu(II) about half as widely again as they are measured. For Eu(III) it has held only in oxides and a fluoride. Beside Cl and Br, r²SCAN left that ion partly divalent, and its shift 4 mm/s too low. We haven't compared this nucleus's calculated couplings with measured ones.", "Spin–orbit coupling is left out, which can move the gradients at and beside Eu. In our tests it moved some heavy elements' by next to nothing, and Bi's in Bi₂Se₃ by over half.", "The gradients are those of the magnetic state, whose order, uneven filling of the orbitals or slight distortion can give a site a gradient or an asymmetry that the structure's symmetry forbids.", "In a metal, Eu that is really trivalent or of intermediate valence can come out too nearly divalent, with a shift that is several mm/s too low.", "The remaining notes are on the crystal's structure and ground state.", "r²SCAN puts Eu's filled 4f levels too high, which narrows the gap of a compound of divalent Eu or closes it, and its volume can be 5% too small. It also binds trivalent Eu too weakly, by about 0.6 eV for each Eu atom beyond its usual error, in our test against measurement.", "r²SCAN can choose the wrong magnetic order in a metal."], "structure": {"cell": {"a": 4.279, "b": 16.82, "c": 4.162}, "sites": [["Eu", "4c", 0, 0.1082, 0.25], ["Ni", "4c", 0, 0.318, 0.25], ["Ge", "4c", 0, 0.4564, 0.25], ["Ge", "4c", 0, 0.75, 0.25]], "relaxed_in": "r²SCAN", "starting_structure": "a calculated one from the Materials Project"}, "values": {"sites": {"Eu": {"isomer_shift_mm_per_s": -8.3, "quadrupole_coupling_mm_per_s": 6.2, "Vzz_1e21_V_per_m2": 4.93, "asymmetry": 0.32, "Vzz_axis": "along b (towards a neighbouring Ni)"}}}, "ground_state": {"method": "r²SCAN", "program": "dft", "energy_above_hull_meV_per_atom": 0, "magnetic_order": "antiferromagnetic"}, "notes_on_the_results": {"notes": ["No hyperfine field is given, since in our tests at Eu and Gd its contact part was 3 to 8 times the whole measured field."]}, "run_times": {"this_property": ["r²SCAN single point with electric field gradients, 2 runs (16 atoms, spin-polarised): 90 s (288 k-points) and 5.5 min (640 k-points) on 16 vCPUs (AMD EPYC)."]}}